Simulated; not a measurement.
{"formula": "Sn(PF6)F", "space_group": "P1", "property": "point defect", "of": {"defect": "interstitial Cu"}, "method": {"name": "DD-RSH-CAM supercell at one k-point, with the atoms held where r²SCAN+rVV10 left them after a search in PBEsol, and corrected for its size", "program": "VASP 6.6.1, with our DFT code for the band gap and the permittivities, and pydefect 0.10.1 for the correction", "known_error": "Only four levels of V to Ni in semiconductors were checked, which were 0.5 eV from measured ones on average and up to 1.2."}, "notes": ["Charges from +3 to −1 were calculated, in a supercell of 90 atoms whose images lie 10.4 Å apart. There, at one mean-value k-point, away from Γ, VASP relaxed 15 defect structures with PBEsol, and then, with r²SCAN+rVV10, the best at each charge that the defect held. A relaxation stops, often at its first step in the second functional, once it is predicted to gain under 4 meV more in the first or 8 meV in the second, and that gain is counted. One that runs out of steps may have up to 50 meV left. The size correction (after Kumagai and Oba) uses a static permittivity of 10.9 to 17.9 by axis.", "Where Cu has a partly filled d or f shell, its levels are less sure, since its structures and spins come from semilocal functionals, and a hybrid too can misplace such a shell.", "No charge more positive than +3 was calculated, though it may reach one, so a level may be missing. Each charge's spin was chosen at a k-point that splits degenerate levels, and in PBEsol unless another came close there, so a higher one may be the true one. Only its likeliest places were calculated, so a lower one may have been missed. Only the nearest neighbours are listed, so longer bonds may be left out.", "The remaining notes are on the crystal's structure and ground state.", "The gap of a halide in r²SCAN+rVV10 is typically 25 to 35% too narrow, by our tests."], "caution": "Some of these results are doubtful; see the notes after them.", "structure": {"cell": {"a": 4.697, "b": 6.998, "c": 7.218, "alpha": 105.32, "beta": 103.42, "gamma": 90.5}, "sites": [["Sn", "1a", 0, 0, 0], ["Sn", "1a", 0.3491, 0.6933, 0.597], ["P", "1a", 0.5954, 0.5394, 0.0864], ["P", "1a", 0.887, 0.158, 0.5167], ["F", "1a", 0.0279, 0.9495, 0.4279], ["F", "1a", 0.0847, 0.1621, 0.7375], ["F", "1a", 0.1533, 0.2774, 0.4795], ["F", "1a", 0.3365, 0.4197, 0.1269], ["F", "1a", 0.3923, 0.5331, 0.8649], ["F", "1a", 0.4656, 0.7466, 0.1751], ["F", "1a", 0.5396, 0.9243, 0.868], ["F", "1a", 0.627, 0.0338, 0.5547], ["F", "1a", 0.6955, 0.1438, 0.2962], ["F", "1a", 0.7233, 0.3342, 0.9894], ["F", "1a", 0.7583, 0.3624, 0.6064], ["F", "1a", 0.8007, 0.5497, 0.301], ["F", "1a", 0.8573, 0.6612, 0.0399], ["F", "1a", 0.986, 0.7701, 0.7274]], "relaxed_in": "r²SCAN+rVV10", "starting_structure": "a guess, made by putting other elements into another crystal's structure, and relaxing or resizing it with learned potentials"}, "values": {"host_band_gap_eV": 8.4, "stable_charges": [3, 2, 1, -1], "further_charges_may_be_stable": true, "transition_levels": [{"charges": "+3/+2", "above_valence_band_eV": 1.62, "below_conduction_band_eV": 6.79}, {"charges": "+2/+1", "above_valence_band_eV": 3.91, "below_conduction_band_eV": 4.49}, {"charges": "+1/-1", "above_valence_band_eV": 5.49, "below_conduction_band_eV": 2.91}]}, "ground_state": {"method": "r²SCAN+rVV10", "program": "our DFT code", "energy_above_hull_meV_per_atom": 0, "magnetic_order": "none"}, "notes_on_the_results": {"notes": ["VASP then ran DD-RSH-CAM on five of the defect's structures and on the perfect cell, with the atoms held. Those are the states that were stable in r²SCAN or might become so, with any other spin that lay lowest in PBEsol but that neither of the two could hold, and the hybrid hasn't tested any other charge. The valence-band top is the perfect cell's highest level, moved by r²SCAN's step from its k-point to the true top, and the gap of 8.4 eV is DD-RSH-CAM's by our DFT code. These values leave out spin–orbit coupling, which narrows the ground state's gap by 0.05 eV. DD-RSH-CAM's share of exact exchange falls from 100% at short range to 40% at long range, which is the inverse of the crystal's electronic permittivity, and is half way between at 0.3 Å.", "As the Fermi level rises through the gap, the defect's charge goes from +3 to +2, then +1, then −1. (+3/+2) lies 1.62 eV above the valence-band top and 6.79 eV below the conduction-band bottom. (+2/+1) lies 3.91 eV above the valence-band top and 4.49 eV below the conduction-band bottom. (+1/−1) lies 5.49 eV above the valence-band top and 2.91 eV below the conduction-band bottom. It takes more than one electron at once (negative U), and there the charge 0 lies 0.49 eV higher.", "Counting from the valence-band top, the study from r²SCAN+rVV10's energies, in HSE06's gap of 6.2 eV, has (+3/+2) at 0.52 eV; (+2/+1) at 1.53 eV; (+1/−1) at 4.28 eV. That puts (+3/+2) 5.72 eV, (+2/+1) 4.72 eV and (+1/−1) 1.96 eV below HSE06's conduction-band bottom.", "At a charge of +1, it has 5 F at 2.07 to 2.36 Å and 1 Sn at 2.39 Å. At a charge of +2, with one unpaired electron and 92% of the atoms' spin on one Cu, it has 5 F at 1.86 to 2.16 Å. At a charge of −1, it has 3 F at 2.04 to 2.43 Å and 1 Sn at 2.35 Å, and one F atom has moved 1.0 Å away from it. At a charge of +3, with two unpaired electrons and 80% of the atoms' spin on one Cu and one Sn, it has 5 F at 1.86 to 2.19 Å.", "At a charge of +1, DD-RSH-CAM leaves a force of 0.9 eV/Å, net of any in the perfect cell, on an atom, so that state might gain up to some tenths of an eV by relaxing.", "In the study in r²SCAN, the last hole at a charge of +3 and +2 is bound hardly more deeply, if at all, than one that traps itself in the perfect crystal, which gains 1.52 eV with its self-interaction avoided. So it may belong or pass to the host, and those charges may not be stable. In our tests on seven alkali halides, DD-RSH-CAM's gap was within 0.45 eV of the measured one in five, and 0.8 and 1.3 eV too wide in the two fluorides. So this gap may be too wide, and levels may lie nearer one edge or both than is given."]}, "run_times": {"this_property": ["Our DFT code, r²SCAN DFPT permittivity and Born charges with their ground state (18 atoms, 45 k-points, further k-points of its own for the field's response): 22 s on 16 vCPUs (AMD EPYC).", "Our DFT code, RPA@r²SCAN dielectric matrix at one q-point with its ground state (18 atoms, 2 k-points, 926 empty bands, 150 eV screening cutoff): 21 s on 16 vCPUs (Intel Xeon).", "Our DFT code, DD-RSH-CAM single point (18 atoms, 36 k-points): 1.9 min on 16 vCPUs (Intel Xeon).", "Our DFT code, DD-RSH-CAM's screened stand-in single point with band energies (18 atoms, 36 k-points, bands at 2 k-points): 68 s on 16 vCPUs (AMD EPYC).", "Our DFT code, r²SCAN single point (18 atoms, 45 k-points): 16 s on 4 vCPUs (AMD EPYC).", "Our DFT code, r²SCAN single point (18 atoms, 200 k-points): 14 s on 16 vCPUs (AMD EPYC).", "Our DFT code, r²SCAN single point with band energies, 3 runs (18 atoms, 45 k-points): from 6 s (bands at 30 k-points) to 20 s (bands at 170 k-points) on 16 vCPUs, summing to 37 s.", "Our DFT code, HSE06 single point with band energies (18 atoms, 36 k-points, bands at 2 k-points): 2.1 min on 16 vCPUs (Intel Xeon).", "Our DFT code, r²SCAN single point with band energies (18 atoms, 96 k-points, bands at 4 k-points): 6 s on 16 vCPUs (AMD EPYC).", "Our DFT code, r²SCAN DFPT Γ-point phonons, permittivity and Born charges with their ground state (18 atoms, 45 k-points, further k-points of its own for the field's response): 96 s on 16 vCPUs (Intel Xeon).", "pydefect, finite-size charge corrections, 21 runs: 2 to 4 s each on 4 vCPUs, summing to 58 s.", "Its runs, timed or not, include those on the perfect crystal, and the semilocal search for the defect's structures."]}}